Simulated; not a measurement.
{"formula": "BaO", "space_group": "P6_3/mmc", "property": "Bader charges", "method": {"name": "r²SCAN, with Bader's analysis of the density", "program": "our DFT code", "known_error": "In our tests on over 100 crystals, our DFT code's and VASP's mean charges of an element differed by 0.01 e in the median, and by about 0.3 e at most, in perchlorates, where our DFT code's match a calculation with all the electrons."}, "notes": ["A Bader charge is not an oxidation state: in a salt it's usually smaller, and in an alloy it also counts how the atoms share the space.", "Our own script averages the atoms' charges, and gives any maximum of the density on a bond between two like atoms of a non-metal or metalloid to those atoms.", "The remaining notes are on the crystal's structure and ground state.", "The gap in r²SCAN is typically 20 to 30% too narrow, by our tests."], "structure": {"cell": {"a": 3.865, "c": 52.048}, "sites": [["Ba", "2a", 0, 0, 0], ["Ba", "2c", "1/3", "2/3", 0.25], ["Ba", "4e", 0, 0, 0.1252], ["Ba", "4f", "1/3", "2/3", 0.0626], ["Ba", "4f", "1/3", "2/3", 0.6874], ["O", "4e", 0, 0, 0.2184], ["O", "4f", "1/3", "2/3", 0.1563], ["O", "4f", "1/3", "2/3", 0.531], ["O", "4f", "1/3", "2/3", 0.5942]], "relaxed_in": "r²SCAN", "starting_structure": "a calculated one from the Materials Project"}, "values": {"mean_charges_e": {"Ba": 1.47, "O": -1.47}, "mean_basin_volumes_Å3": {"Ba": 24.9, "O": 17.2}}, "ground_state": {"method": "r²SCAN", "program": "our DFT code", "energy_above_hull_meV_per_atom": 10, "magnetic_order": "none"}, "notes_on_the_results": {"notes": ["The remaining notes are on the crystal's structure and ground state.", "The crystal's relaxation began in space group Pbcm with 64 atoms in the primitive cell, and ended within 0.03 Å of the higher symmetry of space group P6_3/mmc.", "The crystal lies 10 meV per atom above another structure of this formula, a measured one (COD 9008599) in space group Fm-3m."]}, "run_times": {"this_property": ["Our DFT code, r²SCAN single point with Bader charges (32 atoms, 100 k-points): 13 s on 16 vCPUs (AMD EPYC)."]}}